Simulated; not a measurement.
{"formula": "PdIr2F9", "space_group": "P321", "property": "band gap", "method": {"name": "HSE06, without phonons or spin–orbit coupling", "program": "The DFT code (and the DFT code for the ground state's spin–orbit coupling)", "known_error": "In our one test on a magnet of a 4d or 5d metal HSE06's gap was about 2 eV wider than the measured one, and in 44 magnetic insulators of 3d metals it missed by 0.7 eV on average."}, "notes": ["The least direct gap is taken within one spin.", "HSE06's band edges were sought on its k-mesh, at points where the ground state's bands lie at or near their edges, and where its own levels pointed to a narrower gap. So a place that symmetry doesn't fix is usually taken from those bands, and is only rough.", "HSE06 with spin–orbit coupling isn't set up here for magnets.", "Spin–orbit coupling, which is left out, may change this gap.", "Coordinates of k are in the reciprocal axes of the conventional cell.", "The remaining notes are on the crystal's structure and ground state.", "The ground state's two gaps alone don't show whether spin–orbit coupling has inverted the bands.", "Without a U, r²SCAN can turn an insulating oxide or halide with moments into a metal.", "The magnetic orders were compared without spin–orbit coupling, which is strong on Ir, and can change which is lowest.", "r²SCAN can give a metal moments that are too large, or that the real one lacks, and can choose the wrong order."], "caution": "Some of these results are doubtful; see the notes after them.", "structure": {"cell": {"a": 5.054, "c": 7.383}, "sites": [["Pd", "1a", 0, 0, 0], ["Ir", "2d", "1/3", "2/3", 0.3462], ["F", "3f", 0.6547, 0, 0.5], ["F", "6g", 0.0353, 0.3502, 0.1912]], "relaxed_in": "r²SCAN", "starting_structure": "a calculated one, made by putting other elements into a structure from the Materials Project or the Crystallography Open Database and relaxing it with the learned potential PET-OMat"}, "values": {"band_gap_eV": 0.49, "gap_type": "indirect", "valence_top_at": "H", "conduction_bottom_at": "near k = (0.33, 0.33, 0.08)", "least_direct_gap_eV": 0.54, "least_direct_gap_at": "near k = (0.33, 0.33, 0.08)", "band_gap_with_spin_orbit_eV": null}, "ground_state": {"method": "r²SCAN", "program": "The DFT code, and the DFT code for spin–orbit coupling, in r²SCAN's locally collinear form", "energy_above_hull_meV_per_atom": 45, "band_gap_eV": 0.0, "band_gap_with_spin_orbit_eV": 0.05, "magnetic_order": "ferromagnetic"}, "notes_on_the_results": {"notes": ["Both edges belong to the minority spin.", "HSE06's state is the lower of two that were found with the d or f orbitals filled differently, by 2 meV per atom.", "The remaining notes are on the crystal's structure and ground state.", "The Pd ions lie on a symmetry axis and, by a rough count from the net moment, may have their d level partly filled. Uniform strains that split it led to no clearly lower state, but no run started from a Jahn–Teller distortion that alternates from ion to ion. So r²SCAN could have missed a gap that needs such a distortion, or an order of the orbitals or charges.", "The ground state's Fermi level lies about 0.3 eV below a gap of about 0.6 eV, with 1 hole between them for every 12 atoms.", "The run with the coupling has a gap of 0.05 eV, and the ground state has none without it, where one under 0.05 eV counts as none.", "With spin–orbit coupling, Ir's spin density can point many ways within each atom, and r²SCAN has no unique form for that. The run with it takes the locally collinear form, which follows the spin's direction at each point. The gap and Ir's spin can depend strongly on that choice, and on the code. The projected form, which is the DFT code's default and takes only the spin along one axis, tends to give narrower gaps, and the multicollinear form wider ones. None is known to be the most accurate."]}, "run_times": {"this_property": ["HSE06 single point with band energies, 3 runs (12 atoms, 108 k-points, spin-polarised): from 2.9 min (bands at 6 k-points) to 9.3 min (bands at 20 k-points) on 16 vCPUs (AMD EPYC), summing to 16 min.", "PBEsol+U single point, 5 runs (12 atoms, 18 k-points, spin-polarised): 8 to 11 s each on 4 vCPUs (AMD EPYC), summing to 48 s.", "PBEsol+U search for the lowest filling of the orbitals (12 atoms, 18 k-points, spin-polarised, light settings): 78 s on 4 vCPUs (AMD EPYC).", "PBEsol+U single point (12 atoms, 18 k-points, spin-polarised): 9 s on 4 vCPUs (AMD EPYC).", "Together these used 4.4 vCPU-hours."]}}